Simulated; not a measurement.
{"formula": "InGaAlSb3", "space_group": "Imm2", "property": "lattice thermal conductivity", "of": {"temperature_K": 300}, "method": {"name": "the phonons' Boltzmann equation with three-phonon, four-phonon and isotope scattering, and wave-like tunnelling between branches, on forces from r²SCAN+rVV10", "program": "The DFT code, phono3py 4.13 and FourPhonon 1.3, with our own scripts for the force constants", "known_error": "In our test of r²SCAN near 300 K on 44 crystals that are bonded in three dimensions, it lay typically 13% above single crystals' measured values and 50% above polycrystals', and one in ten was off by a factor of 2."}, "notes": ["In and Ga are ordered here on sites with like surroundings, over which a real sample may mix them at random. The conductivity is the ordered model's. Scattering by disorder is left out, so the disordered alloy's may be several times lower, above all where it mixes unlike masses.", "The conductivity is a mean over directions, for the perfect lattice as it is at 0 K, whether or not that survives to this temperature.", "The force constants were fitted to the forces in 244 randomly displaced supercells, with Born charges found by perturbation theory with r²SCAN.", "The strongest bonds set the cubic forces' share, which says little of a loosely held atom.", "The carriers' medians are weighted by the heat that each mode carries, and that of the free path needn't be the product of the other two. These medians follow whichever modes still carry the heat, so more scattering can raise them.", "Branches are counted from the lowest at each wavevector.", "The phonons' mesh has 1,734 wavevectors, and a listed mode's share of the heat is that of all its equivalent wavevectors together. The modes nearest Γ also stand for the longer waves that the mesh misses, so their shares, and those of the lowest frequencies, depend on the mesh. The four-phonon rates are sampled at random, so the lifetime and share of a mode that is scattered mostly that way can be far off.", "The grains' walls are taken to scatter every phonon. The values by axis within one grain have the bulk crystal's tunnelling.", "An element's sites are numbered in the order in which the structure lists them.", "Wavevectors q are in the reciprocal axes of the conventional cell.", "The values leave out spin–orbit coupling.", "The remaining notes are on the crystal's structure and ground state.", "Without spin–orbit coupling, a narrow gap in r²SCAN+rVV10 of a compound of Sb, Te, Hg or Tl can be too wide as well as too narrow.", "With spin–orbit coupling a gap in r²SCAN+rVV10 is usually too narrow, so it needn't be nearer the real one than the gap without."], "values": {"conductivity_W_per_m_K": 14, "conductivity_by_axis_W_per_m_K": {"a": 16, "b": 17, "c": 10}, "isotopically_pure_conductivity_W_per_m_K": 15, "conductivity_in_100_nm_grains_W_per_m_K": 5.6, "conductivity_by_axis_within_one_100_nm_grain_W_per_m_K": {"a": 6.7, "b": 6.9, "c": 3.1}, "frequency_below_which_heat_is_carried_in_100_nm_grains_cm-1": {"50%": 53, "90%": 111}, "percent_of_heat_by_the_lowest_three_branches_in_100_nm_grains": 47, "lattice_thermal_diffusivity_mm2_per_s": 11, "isochoric_heat_capacity_MJ_per_m3_K": 1.28, "heat_carriers": {"median_free_path_nm": 220, "median_speed_km_per_s": 2.0, "median_lifetime_ps": 120, "percent_of_heat_capacity_that_carries_half_the_heat": 1.0}, "frequency_below_which_heat_is_carried_cm-1": {"50%": 34, "90%": 80}, "percent_of_heat_by_frequency_cm-1": {"0 to 20": 21, "20 to 40": 38, "40 to 60": 22, "60 to 80": 9, "80 to 100": 4, "100 to 120": 3, "over 120": 3}, "percent_of_heat_by_branch": {"1": 26, "2": 26, "3": 20, "4": 8, "5": 6, "6": 4, "7 to 18": 11}, "modes_that_carry_the_most_heat": [{"branch": 3, "at": "q = (1/17, 0, 0)", "equivalent_wavevectors": 2, "frequency_cm-1": 19, "speed_km_per_s": 4.2, "lifetime_ps": 620, "percent_of_heat": 3.2}, {"branch": 3, "at": "q = (0, 1/17, 0)", "equivalent_wavevectors": 2, "frequency_cm-1": 19, "speed_km_per_s": 4.3, "lifetime_ps": 590, "percent_of_heat": 3.1}, {"branch": 3, "at": "q = (1/17, 1/17, 0)", "equivalent_wavevectors": 4, "frequency_cm-1": 25, "speed_km_per_s": 3.8, "lifetime_ps": 320, "percent_of_heat": 2.5}, {"branch": 2, "at": "q = (1/17, 1/17, 0)", "equivalent_wavevectors": 4, "frequency_cm-1": 17, "speed_km_per_s": 2.4, "lifetime_ps": 810, "percent_of_heat": 2.5}, {"branch": 3, "at": "q = (0, 0, 1/3)", "equivalent_wavevectors": 2, "frequency_cm-1": 23, "speed_km_per_s": 3.9, "lifetime_ps": 380, "percent_of_heat": 2.4}, {"branch": 2, "at": "q = (1/17, 1/17, 1/3)", "equivalent_wavevectors": 8, "frequency_cm-1": 22, "speed_km_per_s": 2.5, "lifetime_ps": 250, "percent_of_heat": 1.6}, {"branch": 1, "at": "q = (1/17, 0, 1/3)", "equivalent_wavevectors": 4, "frequency_cm-1": 15, "speed_km_per_s": 2.1, "lifetime_ps": 510, "percent_of_heat": 1.4}, {"branch": 1, "at": "q = (1/17, 1/17, 1/3)", "equivalent_wavevectors": 8, "frequency_cm-1": 15, "speed_km_per_s": 1.8, "lifetime_ps": 400, "percent_of_heat": 1.3}], "heat_capacity_weighted_anharmonic_linewidth_percent_of_frequency": 0.57, "cubic_forces_at_classical_thermal_displacements_percent_of_harmonic": 18, "four_phonon_percent_of_heat_carrying_phonons_scattering": 18, "tunnelling_percent_of_conductivity": 0}, "structure": {"cell": {"a": 4.417, "b": 4.424, "c": 18.834}, "sites": [["In", "2a", 0, 0, 0], ["Ga", "2a", 0, 0, 0.3305], ["Al", "2a", 0, 0, 0.6705], ["Sb", "2b", 0, 0.5, 0.2509], ["Sb", "2b", 0, 0.5, 0.5911], ["Sb", "2b", 0, 0.5, 0.9095]], "relaxed_in": "r²SCAN+rVV10", "starting_structure": "a calculated one from the Materials Project"}, "ground_state": {"method": "r²SCAN+rVV10", "program": "dft", "energy_above_hull_meV_per_atom": 13, "magnetic_order": "none"}, "notes_on_the_results": {"notes": ["The conductivity would be 28% higher without four-phonon scattering, and 1% lower in the relaxation-time approximation.", "Our own correction for the longest sound waves, which phono3py's mesh samples poorly, gives 11% of the conductivity.", "By the fitted force constants, the lowest optical mode at Γ is 44 cm⁻¹, moving the atoms mostly along b, with 55% of its kinetic energy on Sb (25% on Sb3 and 15% on Sb2) and 34% on In; and the lowest mode of the waves that double the cell, at the zone-boundary point q = (0, 0, 1), is 33 cm⁻¹, moving the atoms mostly along b, with 50% of its kinetic energy on Sb (41% on Sb3) and 43% on In. Under 40 cm⁻¹ the fit can be off by tens of cm⁻¹, and can hide a weak instability.", "A separate calculation of its harmonic spectrum, by frozen waves, found no imaginary mode at its own wavevectors."]}, "run_times": {"this_property": ["Drawing of randomly displaced supercells: 2 s on 4 vCPUs (AMD EPYC).", "r²SCAN+rVV10 single point, 106 runs: from 7 s (30 atoms, 8 k-points) to 23 s (30 atoms, 3×3×3 k-mesh) on 16 vCPUs (AMD EPYC), summing to 18 min.", "r²SCAN+rVV10 single point, 142 runs: from 11 s (18 atoms, 12 k-points) to 33 s (18 atoms, 16 k-points) on 4 vCPUs (AMD EPYC), summing to 46 min.", "r²SCAN DFPT permittivity and Born charges with their ground state (6 atoms, 200 k-points, further k-points of its own for the field's response): 41 s on 16 vCPUs (AMD EPYC).", "phono3py and FourPhonon, phonon Boltzmann transport with three-phonon scattering and randomly sampled four-phonon processes, after a fit of force constants to given forces (6 atoms, 1,734 three-phonon q-points): 3.6 min on 16 vCPUs (Intel Xeon).", "Together these used 9.2 vCPU-hours."]}}